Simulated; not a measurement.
{"formula": "NiIr4Ga3", "space_group": "I4/mmm", "property": "a calculation that gave no result", "of": {"calculation": "the analysis of the Fermi level"}, "method": {"name": "the analysis of the Fermi level, for the crystal as relaxed in r²SCAN", "program": "dft"}, "notes": ["The remaining notes are on the crystal's structure and ground state.", "r²SCAN can give a metal moments that are too large, or that the real one lacks, and can choose the wrong order."], "caution": "The crystal's structure or ground state is in some doubt; see the notes after the results.", "structure": {"cell": {"a": 4.25, "c": 11.971}, "sites": [["Ni", "2a", 0, 0, 0], ["Ir", "8g", 0, 0.5, 0.1249], ["Ga", "2b", 0, 0, 0.5], ["Ga", "4e", 0, 0, 0.2464]], "relaxed_in": "r²SCAN", "starting_structure": "a calculated one from the Alexandria database"}, "ground_state": {"method": "r²SCAN", "program": "dft", "energy_above_hull_meV_per_atom": 4, "magnetic_order": "ferromagnetic", "kind_of_order_is_decided_in_this_method": false}, "notes_on_the_results": {"notes": ["The DFT code has no result, since this run didn't finish.", "The remaining notes are on the crystal's structure and ground state.", "The magnetic order is undecided, since an order that lay near or below parallel spins in rougher runs has no final run on this structure.", "A distortion to a lower symmetry shifts atoms by up to 0.02 Å, which is averaged out in the structure that is given."]}, "run_times": {"this_calculation": ["r²SCAN single point with density of states, with its SCF unconverged, 2 runs (32 atoms, 9×9×9 k-mesh, 16×16×16 k-mesh for the density of states, spin-polarised): 36 to 70 min each on 32 vCPUs (AMD EPYC).", "r²SCAN single point with density of states, out of memory (32 atoms, 9×9×9 k-mesh, 16×16×16 k-mesh for the density of states, spin-polarised): 4 s on 32 vCPUs (AMD EPYC).", "Together these used 56 vCPU-hours."]}}